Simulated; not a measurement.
{"formula": "Ba4IrSn", "space_group": "C2/c", "property": "electric field gradients and quadrupole couplings", "method": {"name": "r²SCAN", "program": "dft", "known_error": "These runs use the DFT code's usual PAW data, as the ground state did."}, "notes": ["The gradients are for atoms at rest. Vzz is the tensor's principal value of largest size. A coupling is the size of eQVzz/h, for the isotope's tabulated quadrupole moment Q (Stone, IAEA, INDC(NDS)-0833, 2021). A site's number counts its element's sites in the structure's order.", "Spin–orbit coupling is left out, which can move the gradients at and beside Ir and Sn. In our tests it moved some heavy elements' by next to nothing, and Bi's in Bi₂Se₃ by over half.", "The gradients are those of the magnetic state, whose order, uneven filling of the orbitals or slight distortion can give a site a gradient or an asymmetry that the structure's symmetry forbids. Where it makes a site's atoms differ, the largest is given. An NQR line leaves out the hyperfine field of that order, which would split it."], "caution": "Some of these results are doubtful; see the notes after them.", "values": {"sites": {"Ba1": {"Vzz_1e21_V_per_m2": 7.28, "asymmetry": 0.72, "isotope": "137Ba", "quadrupole_coupling_size_MHz": 41.5, "highest_NQR_line_MHz": 22.5}, "Ba2": {"Vzz_1e21_V_per_m2": -6.58, "asymmetry": 0.4, "isotope": "137Ba", "quadrupole_coupling_size_MHz": 37.5, "highest_NQR_line_MHz": 19.2}, "Ir": {"Vzz_1e21_V_per_m2": -19.9, "asymmetry": 0.08, "Vzz_axis": "along c (towards a neighbouring Ir)", "isotope": "191Ir", "quadrupole_coupling_size_MHz": 392, "highest_NQR_line_MHz": 196}, "Sn": {"Vzz_1e21_V_per_m2": 11.4, "asymmetry": 0.37}}}, "structure": {"cell": {"a": 10.174, "b": 14.986, "c": 7.136, "beta": 118.29}, "sites": [["Ba", "8f", 0.1121, 0.1653, 0.0745], ["Ba", "8f", 0.2147, 0.4333, 0.3186], ["Ir", "4e", 0, 0.9981, 0.25], ["Sn", "4e", 0, 0.633, 0.25]], "relaxed_in": "r²SCAN", "starting_structure": "a calculated one from the Alexandria database"}, "ground_state": {"method": "r²SCAN", "program": "dft", "energy_above_hull_meV_per_atom": 88, "magnetic_order": "ferromagnetic", "kind_of_order_is_decided_in_this_method": false}, "notes_on_the_results": {"notes": ["By Löwdin's projections in the DFT code, Ir's d orbitals hold 8.31 electrons, and dxy + dx²−y² − (dxz + dyz)/2 − dz² is +0.11, with z along the axis of Vzz. These counts move charge from anions to cations, so they compare only between sites with like neighbours, and to about 0.03 electron. A positive imbalance makes Vzz more positive, but uneven p orbitals, which aren't counted, often outweigh it.", "The gradient at Ir is less sure than the known error says.", "At Ba1, Ba2 and Sn, a coarser mesh of k-points may change the gradient by up to a quarter, or by 0.04 × 10²¹ V/m² where it is small.", "The remaining notes are on the crystal's structure and ground state.", "The crystal's relaxation moved far from the starting structure.", "The magnetic order is undecided, since a rougher run with opposed spins, which are slight within the atomic spheres, ended near or below parallel spins and wasn't followed up. DFT often gives a metal weak moments that the real one lacks, so this one's may not be real."]}, "run_times": {"this_property": ["r²SCAN single point with electric field gradients (12 atoms, 441 k-points, spin-polarised): 2.8 min on 16 vCPUs (Intel Xeon).", "r²SCAN single point with electric field gradients on a coarser k-mesh as a check (12 atoms, 192 k-points, spin-polarised): 62 s on 16 vCPUs (Intel Xeon).", "r²SCAN single point (12 atoms, 192 k-points, spin-polarised): 2.3 min on 16 vCPUs (Intel Xeon).", "Together these used 97 vCPU-minutes."]}}